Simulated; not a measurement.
{"formula": "TbCoC2", "space_group": "Amm2", "property": "electric field gradients and quadrupole couplings", "method": {"name": "r²SCAN", "program": "our DFT code", "known_error": "In our tests on 74 crystals, 83 quadrupole couplings of various elements lay typically 10% from the measured ones, and within 25% four times in five, though small ones can be far off."}, "notes": ["The gradients are for atoms at rest. Vzz is the tensor's principal value of largest size. A coupling is the size of eQVzz/h, for the isotope's tabulated quadrupole moment Q (Stone, IAEA, INDC(NDS)-0833, 2021).", "In our tests on five metals of lanthanides with 4f in the core, each relaxed in both codes, our DFT code's and VASP's gradients at atoms other than the lanthanide and Pt differed by up to a quarter, and small ones and their asymmetries by more.", "Any hyperfine field from the 4f moments of Tb is left out.", "The remaining notes are on the crystal's structure and ground state.", "The crystal lies 9 meV per atom above another structure of this formula, one built by analogy with a form of SmCoC₂, in space group Cc.", "A real form can lie above another if it is made at high pressure or temperature. DFT can also misrank two forms, as r²SCAN puts rutile above anatase, and hcp Co above bcc.", "Tb is calculated as trivalent, with its 4f electrons held in the core, so their moment and levels are left out. Its PAW file is pslibrary's, regenerated with an added f projector that was set by agreement with VASP.", "r²SCAN puts the magnetic metals Cr, Fe and Co too low in energy beside many of their compounds, so one that has been made can seem unstable, most of all where that element is among its competing phases."], "caution": "Some of these results are doubtful; see the notes after them.", "structure": {"cell": {"a": 3.596, "b": 4.472, "c": 5.969}, "sites": [["Tb", "2a", 0, 0, 0], ["Co", "2b", 0.5, 0, 0.3851], ["C", "4e", 0.5, 0.1538, 0.693]], "relaxed_in": "r²SCAN", "starting_structure": "a calculated one from the Materials Project"}, "values": {"sites": {"Tb": {"Vzz_1e21_V_per_m2": null}, "Co": {"Vzz_1e21_V_per_m2": 8.69, "asymmetry": 0.25, "Vzz_axis": "along a", "isotope": "59Co", "quadrupole_coupling_size_MHz": 88.2, "highest_NQR_line_MHz": 18.8}, "C": {"Vzz_1e21_V_per_m2": -2.8, "asymmetry": 0.94}}}, "ground_state": {"method": "r²SCAN", "program": "our DFT code", "energy_above_hull_meV_per_atom": 9, "magnetic_order_without_4f_moments": "none"}, "notes_on_the_results": {"notes": ["In 10²¹ V/m², Vzz comes out as −5.13 (asymmetry 0.80) at Tb. That isn't given as a value, since the 4f electrons are frozen as a round shell, which leaves out their own gradient.", "By Löwdin's projections, Co's d orbitals hold 7.83 electrons, and dxy + dx²−y² − (dxz + dyz)/2 − dz² is −0.27, with z along the axis of Vzz. These counts move charge from anions to cations, so they compare only between sites with like neighbours, and to about 0.03 electron. A positive imbalance makes Vzz more positive, but uneven p orbitals, which aren't counted, often outweigh it.", "At C, a coarser mesh of k-points may change the gradient by up to a quarter, or by 0.04 × 10²¹ V/m² where it is small.", "Where the asymmetry is near 1, Vzz's sign and axis say little."]}, "run_times": {"this_property": ["Our DFT code, r²SCAN single point with electric field gradients, 2 runs (4 atoms): 21 s (8,424 k-points) and 46 s (21,250 k-points) on 16 vCPUs (AMD EPYC).", "Our DFT code, r²SCAN single point (4 atoms, 4,500 k-points): 61 s on 4 vCPUs (AMD EPYC).", "Together these used 22 vCPU-minutes."]}}